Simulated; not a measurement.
{"formula": "NaEuVO4", "space_group": "Cmcm", "property": "phonon spectrum", "method": {"name": "harmonic phonons by finite displacements in r²SCAN", "program": "Our DFT code for the forces and phonopy 4.13 for the interpolation, with our own scripts for the force constants and sums", "known_error": "In our tests of r²SCAN, 11 of 136 crystals with a measured structure had an imaginary mode, and in 7 crystals whose lowest mode was at 20i to 73i cm⁻¹, VASP's lay within 9 cm⁻¹ of it."}, "notes": ["The force constants are from frozen waves at 6 distinct wavevectors, on a superlattice that is at least 11 Å across. The softest waves were calculated again with more k-points.", "The electrons are smeared by 0.15 eV, which weakens any anomaly that comes from the Fermi surface.", "The zone's boundary is listed only where a wave doubles the cell.", "The k-points can move a metal's low modes far: in our tests a denser mesh raised one by half in one metal, and made a large imaginary one real in another.", "The dispersion's lines are in the reciprocal axes of the conventional cell, and run from Γ up to the wave that doubles the primitive cell. A point with * is interpolated, which is least sure for the lowest branches, and can make a real mode imaginary.", "A negative frequency is an imaginary one.", "Wavevectors q are in the reciprocal axes of the conventional cell. After ≡ comes the shortest equivalent one.", "The remaining notes are on the crystal's structure and ground state.", "r²SCAN can make the volume of a compound of divalent Eu 5% too small.", "r²SCAN can choose the wrong magnetic order in a metal."], "caution": "Some of these results are doubtful; see the notes after them.", "values": {"has_imaginary_modes": true, "most_imaginary_frequency_cm-1": -26, "most_imaginary_at": "q = (1, 0, 0) ≡ (0, 1, 0)", "highest_frequency_cm-1": 854, "optical_frequencies_at_gamma_cm-1": [33, 57, 74, 80, 90, 119, 123, 138, 142, 144, 159, 165, 186, 186, 198, 202, 213, 219, 223, 244, 271, 325, 335, 338, 352, 352, 363, 368, 374, 383, 407, 619, 708, 722, 722, 767, 786, 810, 853], "frequencies_at_zone_boundary_cm-1": {"q = (1, 0, 0) ≡ (0, 1, 0)": [-26, -25, 60, 66, 72, 87, 99, 105, 111, 112, 129, 136, 137, 146, 168, 182, 187, 203, 211, 219, 223, 228, 238, 252, 320, 341, 342, 343, 347, 354, 360, 371, 400, 429, 636, 640, 715, 729, 807, 813, 814, 826], "q = (1/2, 1/2, 0)": [-4, 52, 66, 70, 81, 91, 103, 107, 112, 112, 115, 125, 155, 164, 182, 186, 200, 203, 211, 213, 220, 228, 243, 259, 322, 328, 331, 337, 351, 368, 368, 382, 391, 394, 620, 631, 724, 751, 775, 810, 826, 826], "q = (1, 0, 1/2) ≡ (0, 1, 1/2)": [14, 14, 57, 57, 102, 102, 108, 108, 115, 115, 126, 126, 162, 162, 183, 183, 192, 192, 194, 194, 223, 223, 241, 241, 322, 322, 342, 342, 356, 356, 380, 380, 404, 404, 639, 639, 722, 722, 799, 799, 829, 829], "q = (0, 0, 1/2)": [34, 34, 59, 59, 80, 80, 103, 103, 112, 112, 148, 148, 162, 162, 178, 178, 187, 187, 198, 198, 202, 202, 255, 255, 338, 338, 347, 347, 353, 353, 372, 372, 393, 393, 663, 663, 715, 715, 771, 771, 847, 847], "q = (1/2, 1/2, 1/2)": [56, 56, 84, 84, 91, 91, 115, 115, 116, 116, 136, 136, 159, 159, 171, 171, 201, 201, 206, 206, 219, 219, 246, 246, 329, 329, 343, 343, 350, 350, 370, 370, 396, 396, 624, 624, 740, 740, 782, 782, 836, 836]}, "dispersion_cm-1": {"(ζ, 0, 0)": {"ζ = 0": [0, 0, 0, 33, 57, 74, 80, 90, 119, 123, 138, 142, 144, 159, 165, 186, 186, 198, 202, 213, 219, 223, 244, 271, 325, 335, 338, 352, 352, 363, 368, 374, 383, 407, 619, 708, 721, 722, 767, 786, 810, 853], "ζ = 1/2*": [41, 55, 60, 67, 71, 92, 95, 103, 109, 110, 126, 143, 150, 161, 182, 186, 199, 200, 208, 219, 223, 224, 248, 250, 325, 331, 332, 334, 350, 363, 369, 382, 386, 403, 617, 631, 724, 746, 792, 807, 816, 829], "ζ = 1": [-26, -25, 60, 66, 72, 87, 99, 105, 111, 112, 129, 136, 137, 146, 168, 182, 187, 203, 211, 219, 223, 228, 238, 252, 320, 341, 342, 343, 347, 354, 360, 371, 400, 429, 636, 640, 715, 729, 807, 813, 814, 826]}, "(0, ζ, 0)": {"ζ = 0": [0, 0, 0, 33, 57, 74, 80, 90, 119, 123, 138, 142, 144, 159, 165, 186, 186, 198, 202, 213, 219, 223, 244, 271, 325, 335, 338, 352, 352, 363, 368, 374, 383, 407, 619, 708, 721, 722, 767, 786, 810, 853], "ζ = 1/2*": [-6, 16, 44, 61, 64, 83, 92, 103, 118, 119, 126, 134, 136, 152, 157, 186, 186, 212, 213, 214, 215, 221, 248, 253, 324, 333, 339, 352, 352, 355, 362, 379, 394, 414, 621, 684, 711, 726, 787, 796, 818, 841], "ζ = 1": [-26, -25, 60, 66, 72, 87, 99, 105, 111, 112, 129, 136, 137, 146, 168, 182, 187, 203, 211, 219, 223, 228, 238, 252, 320, 341, 342, 343, 347, 354, 360, 371, 400, 429, 636, 640, 715, 729, 807, 813, 814, 826]}, "(0, 0, ζ)": {"ζ = 0": [0, 0, 0, 33, 57, 74, 80, 90, 119, 123, 138, 142, 144, 159, 165, 186, 186, 198, 202, 213, 219, 223, 244, 271, 325, 335, 338, 352, 352, 363, 368, 374, 383, 407, 619, 708, 721, 722, 767, 786, 810, 853], "ζ = 1/4*": [25, 31, 46, 47, 58, 77, 97, 104, 116, 118, 134, 134, 160, 163, 164, 184, 188, 196, 201, 208, 208, 215, 246, 266, 331, 336, 341, 351, 351, 359, 369, 373, 386, 403, 631, 702, 710, 720, 768, 778, 828, 853], "ζ = 1/2": [34, 34, 59, 59, 80, 80, 103, 103, 112, 112, 148, 148, 162, 162, 178, 178, 187, 187, 198, 198, 202, 202, 255, 255, 338, 338, 347, 347, 353, 353, 372, 372, 393, 393, 663, 663, 715, 715, 771, 771, 847, 847]}}, "density_of_states": {"bin_width_cm-1": 50, "percent_of_modes": [4, 12, 14, 12, 14, 1, 10, 12, 2, 0, 0, 0, 4, 1, 5, 4, 5, 0], "percent_imaginary": 0.2}, "mean_frequency_cm-1": null, "zero_point_energy_meV_per_atom": null, "vibrational_entropy_J_per_K_mol_atoms": null, "isochoric_heat_capacity_J_per_K_mol_atoms": null}, "structure": {"cell": {"a": 6.019, "b": 9.441, "c": 7.297}, "sites": [["Na", "4c", 0, 0.3242, 0.25], ["Eu", "4a", 0, 0, 0], ["V", "4c", 0, 0.6452, 0.25], ["O", "8f", 0, 0.2517, 0.5581], ["O", "8g", 0.2352, 0.5348, 0.25]], "relaxed_in": "r²SCAN", "starting_structure": "a calculated one from the Open Quantum Materials Database"}, "ground_state": {"method": "r²SCAN", "program": "our DFT code", "energy_above_hull_meV_per_atom": 18, "magnetic_order": "ferromagnetic"}, "notes_on_the_results": {"notes": ["There are imaginary modes at 2 of the 6 wavevectors that were calculated. The lowest calculated mode is 26i cm⁻¹ at the zone-boundary point q = (1, 0, 0) ≡ (0, 1, 0). It has 45% of its kinetic energy on Eu, 31% on O and 17% on Na. O moves furthest. So in r²SCAN the crystal would distort at 0 K, but that functional can invent such a mode in a magnetic metal. In our test it gave a stable ferromagnet (hcp Co) a mode of about 250i cm⁻¹ in two codes, where PBEsol has a real one at 266 cm⁻¹.", "The sums over the modes don't count as values, since they need every mode to be real. With every imaginary mode, which is 0.2% of all, taken as a real one of the same size, the sums over the zone give a mean frequency of 311 cm⁻¹, a zero-point energy of 57.8 meV per atom, and at 298 K an entropy of 25.5 and a heat capacity of 20.0 J/(K·mol of atoms). The lowest gap in the spectrum runs from 228 to 237 cm⁻¹.", "It's calculated as a metal, without LO–TO splitting, so if the real crystal has a gap, the top of each band of modes may be too low.", "The forces are those of its calculated ferromagnetic order at 0 K.", "The remaining notes are on the crystal's structure and ground state.", "r²SCAN puts europium's filled 4f states too high, which often closes a gap, and then makes its magnetic order unreliable. In that functional the crystal's electrons nearly fill whole bands, so the real one may well be a semiconductor."]}, "run_times": {"this_property": ["Our DFT code, r²SCAN single point, 101 runs (spin-polarised): from 21 s (14 atoms, 256 k-points) to 6.8 min (28 atoms, 240 k-points) on 16 vCPUs, summing to 3.4 h.", "phonopy, phonon spectrum and thermal properties from given force constants (14 atoms): 2 s on 4 vCPUs (AMD EPYC).", "phonopy, phonon density of states from given force constants (14 atoms): 1 s on 4 vCPUs (AMD EPYC).", "phonopy, phonon dispersion from given force constants (14 atoms): 1 s on 4 vCPUs (AMD EPYC).", "Together these used 54 vCPU-hours."]}}